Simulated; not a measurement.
{"material": "amorphous SiO₂/largely crystalline HfO₂ with an oxide layer of 75% Rb and 25% Ga", "family": "dipole layers between amorphous silica and largely crystalline hafnia", "design": {"dopant": "Ga", "codopant": "Rb", "share": 75}, "added_cations_1e14_per_cm2": {"Ga": 1.81, "Rb": 5.44}, "method": "Learned potentials made this structure. NEP89 quenched the two films, and PET-MAD relaxed them, and then, with every mass set to 25 u, melted the middle of the stack at 5000 K, held it at 3200 K for 4.5 ps, cooled it to 1400 K in 9 ps and then to 100 K, and relaxed it. r²SCAN at 500 eV (PAW, Γ point, dipole correction) then relaxed it for up to 12 steps, towards 0.12 eV/Å. Atoms tagged 0 stayed where the potentials put them, and those tagged 2 moved as one body. The undoped stacks' and crystalline oxides' values were calculated beforehand in the DFT code, with the same PAW files. A threshold shift is the vacuum step of a blank, which is the same stack with a layer of HfO₂, less this stack's.", "check_against_measurements": "This method missed its check: for six elements, differences between mean shifts were 0.32 V off, where 0.25 was allowed and predicting no change gives 0.44. That supports a large change's direction, and not its size. The other quantities are unchecked. No measured shift was compared for Ga. No measured shift was compared for Rb.", "limits": "There is no silicon channel, gate metal or fixed charge, and the layer was put at the interface by hand. The potentials have no explicit long-range electrostatics. PET-MAD's energies favour large dipoles more than r²SCAN's do, so it probably exaggerates differences between layers. The slab's free faces can set its gap. The melt's height is fixed by an assumed volume for each oxide, which the added thickness mostly repeats.", "note": "This is one small glass. Its step scatters from glass to glass by 0.6 to 1.2 V, depending on the layer, so only the mean of many is a prediction. A state's shares are as the DFT code divides it among the atoms, and another division would give other shares.", "zero_of_the_shifts": "The blank only adds HfO₂ to HfO₂, which should shift nothing, yet its vacuum step lies 0.26 ± 0.05 V from that of the stack with no layer, for an unknown cause. So the zero of these shifts is unsure by about that much, and those from the blank were mostly more negative than the measured ones.", "threshold_shift_of_all_cells_V": {"mean": -1.394, "standard_error": 0.114, "cells": 125, "mean_from_the_stack_with_no_layer": -1.127}, "r2SCAN": {"vacuum_step_hafnia_less_silica_eV": 2.503, "slab_gap_eV": 1.377, "highest_filled_state_shares": {"O": 0.94, "Si": 0.0, "Hf": 0.04, "Rb": 0.01, "Ga": 0.01}, "lowest_empty_state_shares": {"O": 0.66, "Si": 0.32, "Hf": 0.0, "Rb": 0.02, "Ga": 0.0}, "threshold_shift_V": -4.506, "largest_force_left_eV_per_angstrom": 0.054, "dopants": {"Ga": {"effective_coordination_number": 3.82, "oxygen_bond_angstrom": 1.847, "share_of_its_oxygens_on_Si": 0.38, "share_of_its_oxygens_on_Hf": 0.62}, "Rb": {"effective_coordination_number": 6.49, "oxygen_bond_angstrom": 2.961, "share_of_its_oxygens_on_Si": 0.59, "share_of_its_oxygens_on_Hf": 0.47}}, "Si_O_Si_bridges": 45, "oxygens_on_one_Si": 6, "O_O_bonds": 0}, "structure_from_the_learned_potentials": {"cell_angstrom": [10.5, 10.5, 30.0], "elements": "O O Si O Si Si Si O O O O Si O O O O O O O Si O Si O Si O Si Si O O Si O Si O O O O O Si O O Si O Si Si O O Si O O O O Si Si O O O Si O Si O O O O O O O O Si O Si Si O Hf O O Hf O Hf O O Hf O Hf O O O O O Hf Hf O O Hf O O O O Hf O O Hf O O O O O O O Hf Hf O O O O Hf O Hf O Hf Hf O O Hf Hf Hf O O Hf O O Hf O Hf O O O O Hf O Hf O O O O Rb O O Ga Ga Rb O Rb Rb O O Rb O Rb", "tags": "01110001101101101001010101101101101111000100010111111011000110001001110122111111122221211221121121211211112212212122222112221121222221112211212111111111111111", "positions_angstrom": [[1.367, 3.552, 9.268], [3.061, 3.195, 11.371], [6.763, 5.024, 9.787], [2.352, 3.694, 13.949], [2.68, 0.043, 7.473], [1.785, 3.06, 7.772], [7.221, 2.867, 6.157], [3.881, 0.322, 15.384], [6.361, 9.022, 11.528], [1.906, 1.447, 7.705], [7.798, 0.762, 11.406], [4.902, 8.677, 12.135], [5.672, 4.278, 8.86], [2.143, 0.904, 13.431], [5.131, 7.275, 12.964], [3.459, 10.0, 8.819], [4.405, 2.11, 13.374], [0.466, 3.497, 6.847], [2.461, 7.602, 8.798], [1.331, 3.38, 15.196], [6.526, 1.433, 5.756], [0.12, 6.201, 15.531], [8.234, 2.994, 7.509], [7.596, 9.75, 10.845], [9.153, 5.465, 6.779], [5.565, 5.796, 12.403], [8.435, 1.374, 12.806], [6.089, 9.77, 6.99], [8.981, 8.958, 11.148], [3.755, 0.654, 13.871], [8.081, 5.749, 9.097], [0.092, 8.749, 11.07], [0.935, 4.655, 11.659], [5.876, 3.805, 6.37], [4.345, 4.833, 12.841], [0.459, 7.222, 11.4], [5.895, 5.984, 10.801], [1.534, 3.366, 10.896], [10.291, 7.312, 8.092], [7.688, 7.738, 7.567], [4.943, 3.433, 7.68], [9.903, 0.694, 12.996], [8.811, 6.591, 7.9], [9.366, 3.856, 6.627], [3.839, 0.305, 6.325], [3.836, 8.365, 10.944], [5.399, 0.698, 6.722], [0.848, 1.916, 11.262], [9.062, 5.538, 11.989], [6.841, 5.046, 13.063], [0.901, 7.498, 16.15], [0.091, 5.903, 12.291], [8.013, 4.339, 12.184], [5.242, 8.067, 8.78], [7.417, 3.897, 10.731], [0.009, 2.623, 14.77], [3.756, 8.474, 9.351], [8.5, 3.417, 5.237], [6.584, 8.789, 8.157], [4.346, 9.925, 12.948], [0.262, 6.231, 13.863], [1.533, 9.385, 7.176], [3.312, 3.668, 7.47], [7.314, 9.8, 9.206], [7.664, 1.166, 14.16], [0.505, 9.265, 9.569], [5.182, 1.82, 7.912], [0.903, 0.746, 12.43], [8.701, 2.978, 12.648], [3.565, 3.415, 12.915], [1.046, 8.33, 8.355], [1.048, 9.711, 11.927], [8.495, 9.661, 23.228], [4.997, 0.596, 24.756], [5.132, 3.978, 21.119], [10.266, 5.738, 20.481], [1.427, 9.56, 21.101], [7.029, 3.33, 20.371], [10.175, 7.269, 18.928], [4.612, 6.782, 20.599], [10.465, 2.779, 20.656], [10.243, 5.529, 22.947], [1.491, 4.41, 23.232], [3.245, 0.273, 22.944], [3.244, 5.52, 22.938], [8.749, 6.999, 20.991], [10.245, 0.278, 22.936], [0.498, 1.953, 18.745], [1.647, 3.948, 18.098], [6.745, 6.996, 24.329], [1.493, 0.595, 24.757], [9.186, 6.044, 16.205], [1.636, 0.322, 19.487], [1.491, 3.037, 24.707], [5.75, 1.638, 20.388], [2.213, 5.824, 18.101], [4.99, 3.038, 24.711], [7.782, 4.88, 17.269], [3.243, 2.994, 22.75], [7.763, 3.574, 15.815], [6.601, 10.21, 20.401], [8.492, 5.848, 24.763], [1.303, 7.036, 20.869], [8.437, 9.687, 21.161], [1.179, 4.358, 21.148], [10.148, 10.037, 19.046], [10.244, 8.252, 22.75], [6.744, 8.25, 22.746], [6.638, 6.79, 20.62], [10.245, 6.999, 24.335], [4.994, 5.847, 24.752], [3.47, 0.839, 19.18], [10.245, 3.002, 22.749], [8.776, 4.279, 21.169], [3.245, 6.993, 24.325], [3.244, 8.246, 22.742], [10.246, 1.745, 24.33], [6.746, 0.277, 22.939], [6.745, 1.743, 24.334], [3.801, 2.397, 20.606], [8.658, 1.822, 20.485], [8.496, 0.595, 24.756], [1.494, 9.66, 23.228], [3.245, 1.743, 24.335], [8.809, 1.202, 18.462], [7.15, 0.161, 18.541], [8.494, 8.29, 24.702], [3.112, 7.978, 20.68], [4.994, 8.288, 24.7], [8.496, 3.037, 24.704], [4.994, 4.405, 23.232], [6.745, 5.525, 22.94], [8.495, 4.412, 23.234], [4.804, 9.526, 21.114], [7.622, 2.975, 18.421], [0.987, 4.844, 15.897], [1.497, 8.289, 24.701], [4.996, 9.659, 23.228], [2.366, 8.712, 18.772], [10.057, 8.626, 20.537], [1.496, 5.848, 24.758], [6.667, 8.343, 19.514], [6.739, 2.998, 22.753], [10.302, 4.351, 18.987], [1.132, 10.425, 15.967], [9.157, 0.895, 16.567], [6.306, 5.881, 16.783], [8.754, 2.173, 15.362], [1.283, 7.37, 18.008], [4.774, 9.296, 17.48], [3.229, 3.469, 19.098], [9.592, 1.255, 9.113], [3.919, 6.038, 15.71], [2.147, 2.79, 16.458], [1.697, 1.694, 20.974], [5.129, 2.319, 16.921], [7.05, 5.257, 19.438], [8.177, 8.488, 16.994]]}, "structure_after_r2SCAN": {"cell_angstrom": [10.5, 10.5, 30.0], "elements": "O O Si O Si Si Si O O O O Si O O O O O O O Si O Si O Si O Si Si O O Si O Si O O O O O Si O O Si O Si Si O O Si O O O O Si Si O O O Si O Si O O O O O O O O Si O Si Si O Hf O O Hf O Hf O O Hf O Hf O O O O O Hf Hf O O Hf O O O O Hf O O Hf O O O O O O O Hf Hf O O O O Hf O Hf O Hf Hf O O Hf Hf Hf O O Hf O O Hf O Hf O O O O Hf O Hf O O O O Rb O O Ga Ga Rb O Rb Rb O O Rb O Rb", "tags": "01110001101101101001010101101101101111000100010111111011000110001001110122111111122221211221121121211211112212212122222112221121222221112211212111111111111111", "positions_angstrom": [[1.367, 3.552, 9.268], [3.155, 3.215, 11.306], [6.774, 5.012, 9.801], [2.415, 3.656, 13.873], [2.68, 0.043, 7.473], [1.785, 3.06, 7.772], [7.221, 2.867, 6.157], [4.032, 0.295, 15.381], [6.376, 8.949, 11.482], [1.906, 1.447, 7.705], [7.779, 0.718, 11.475], [4.926, 8.647, 12.132], [5.672, 4.278, 8.86], [2.214, 0.851, 13.465], [5.166, 7.252, 12.957], [3.459, 10.0, 8.819], [4.472, 2.063, 13.301], [0.466, 3.497, 6.847], [2.461, 7.602, 8.798], [1.427, 3.391, 15.173], [6.526, 1.433, 5.756], [0.249, 6.237, 15.544], [8.234, 2.994, 7.509], [7.605, 9.729, 10.86], [9.153, 5.465, 6.779], [5.625, 5.779, 12.417], [8.47, 1.346, 12.867], [6.089, 9.77, 6.99], [9.003, 8.955, 11.133], [3.839, 0.632, 13.882], [8.081, 5.749, 9.097], [0.118, 8.764, 11.084], [1.034, 4.701, 11.633], [5.876, 3.805, 6.37], [4.439, 4.785, 12.825], [0.48, 7.233, 11.376], [5.921, 5.972, 10.803], [1.606, 3.384, 10.912], [10.291, 7.312, 8.092], [7.688, 7.738, 7.567], [4.943, 3.433, 7.68], [9.94, 0.66, 12.971], [8.811, 6.591, 7.9], [9.366, 3.856, 6.627], [3.839, 0.305, 6.325], [3.846, 8.354, 10.938], [5.399, 0.698, 6.722], [0.929, 1.944, 11.319], [9.148, 5.488, 11.949], [6.928, 5.058, 13.044], [1.058, 7.512, 16.149], [0.157, 5.916, 12.297], [8.08, 4.315, 12.18], [5.242, 8.067, 8.78], [7.455, 3.884, 10.716], [0.112, 2.636, 14.701], [3.756, 8.474, 9.351], [8.5, 3.417, 5.237], [6.584, 8.789, 8.157], [4.401, 9.908, 12.924], [0.316, 6.289, 13.845], [1.533, 9.385, 7.176], [3.312, 3.668, 7.47], [7.314, 9.8, 9.206], [7.746, 1.174, 14.24], [0.505, 9.265, 9.569], [5.182, 1.82, 7.912], [0.961, 0.749, 12.48], [8.741, 2.934, 12.598], [3.641, 3.381, 12.878], [1.046, 8.33, 8.355], [1.096, 9.733, 11.898], [8.758, 9.706, 23.26], [5.26, 0.642, 24.787], [5.379, 4.027, 21.132], [10.51, 5.779, 20.51], [1.694, 9.599, 21.124], [7.274, 3.385, 20.403], [10.412, 7.301, 18.952], [4.875, 6.845, 20.631], [10.716, 2.816, 20.719], [10.505, 5.574, 22.979], [1.753, 4.455, 23.264], [3.508, 0.318, 22.976], [3.506, 5.566, 22.969], [9.007, 7.049, 21.032], [10.508, 0.323, 22.968], [0.748, 1.998, 18.77], [1.86, 3.931, 18.129], [7.007, 7.042, 24.361], [1.755, 0.64, 24.789], [9.32, 6.074, 16.217], [1.896, 0.372, 19.535], [1.753, 3.082, 24.738], [5.999, 1.693, 20.405], [2.404, 5.814, 18.011], [5.252, 3.084, 24.742], [7.911, 4.92, 17.297], [3.505, 3.04, 22.782], [7.903, 3.633, 15.779], [6.852, 10.257, 20.452], [8.754, 5.894, 24.795], [1.554, 7.084, 20.866], [8.701, 9.739, 21.185], [1.427, 4.394, 21.17], [10.405, 10.085, 19.065], [10.506, 8.297, 22.782], [7.006, 8.295, 22.778], [6.904, 6.84, 20.676], [10.507, 7.044, 24.366], [5.256, 5.892, 24.784], [3.731, 0.848, 19.217], [10.508, 3.047, 22.781], [9.022, 4.322, 21.194], [3.507, 7.039, 24.357], [3.506, 8.292, 22.773], [10.508, 1.79, 24.362], [7.008, 0.323, 22.97], [7.007, 1.788, 24.366], [4.052, 2.45, 20.662], [8.895, 1.877, 20.498], [8.758, 0.641, 24.788], [1.756, 9.706, 23.26], [3.507, 1.789, 24.366], [9.056, 1.242, 18.511], [7.397, 0.211, 18.577], [8.756, 8.336, 24.734], [3.369, 8.02, 20.727], [5.256, 8.334, 24.731], [8.758, 3.082, 24.736], [5.256, 4.451, 23.263], [7.007, 5.57, 22.972], [8.757, 4.458, 23.266], [5.063, 9.579, 21.137], [7.851, 3.015, 18.423], [1.101, 4.864, 15.812], [1.759, 8.334, 24.732], [5.258, 9.705, 23.26], [2.604, 8.728, 18.762], [10.314, 8.67, 20.578], [1.759, 5.893, 24.79], [6.936, 8.383, 19.559], [7.002, 3.044, 22.785], [10.554, 4.386, 19.02], [1.349, 10.441, 16.149], [9.375, 0.937, 16.588], [6.432, 5.901, 16.792], [8.886, 2.21, 15.432], [1.512, 7.386, 18.038], [5.048, 9.187, 17.546], [3.445, 3.475, 19.115], [9.524, 1.406, 9.33], [4.053, 5.978, 15.761], [2.283, 2.81, 16.408], [1.955, 1.739, 21.009], [5.322, 2.184, 17.11], [7.306, 5.316, 19.448], [8.473, 8.536, 17.135]]}, "run_times": ["melt and quench of 2 cells with the learned potential PET-MAD, 64 runs (158 atoms): 2,617 to 5,335 s each on 4 vCPUs (AMD EPYC, Intel Xeon).", "r²SCAN relaxation, 125 runs (158 atoms): 124 to 1,173 s each on 16 vCPUs (AMD EPYC, Intel Xeon).", "HSE06 single point, 4 runs (158 atoms): 615 to 832 s each on 16 vCPUs (Intel Xeon)."]}